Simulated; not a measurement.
{"formula": "La2CoNi3", "space_group": "R-3m", "property": "electric field gradients and quadrupole couplings", "method": {"name": "r²SCAN", "program": "our DFT code", "known_error": "In our tests on 74 crystals, none a known magnet or with a U, 83 quadrupole couplings lay typically 10% from the measured ones, but small ones can be far off, and in four salts with nearly degenerate d orbitals Fe's Mössbauer splittings were mostly 1.6 to 3 times too large."}, "notes": ["The gradients are for atoms at rest. Vzz is the tensor's principal value of largest size. A coupling is the size of eQVzz/h, for the isotope's tabulated quadrupole moment Q (Stone, IAEA, INDC(NDS)-0833, 2021).", "The gradient at Ni is less sure than the known error says. In our repeats of gradients over 0.3 × 10²¹ V/m² that passed our other checks, our DFT code's and VASP's sizes differed by over a quarter at 17 of 48 sites of Ni and 12 of 44 of Ir, against 4% of all others.", "The remaining notes are on the crystal's structure and ground state.", "r²SCAN puts the magnetic metals Cr, Fe and Co too low in energy beside many of their compounds, so one that has been made can seem unstable, most of all where that element is among its competing phases.", "r²SCAN can give a metal moments that are too large, or that the real one lacks, and can choose the wrong order."], "caution": "Some of these results are doubtful; see the notes after them.", "structure": {"cell": {"a": 5.16, "c": 12.732}, "sites": [["La", "6c", 0, 0, 0.3756], ["Ni", "9d", 0.5, 0, 0.5], ["Co", "3a", 0, 0, 0]], "relaxed_in": "r²SCAN", "starting_structure": "a guess, made by putting other elements into a known structure and scaling its cell"}, "values": {"sites": {"La": {"Vzz_1e21_V_per_m2": -1.48, "asymmetry": 0.67, "isotope": "139La", "quadrupole_coupling_size_MHz": 7.39, "highest_NQR_line_MHz": 1.51}, "Ni": {"Vzz_1e21_V_per_m2": -3.63, "asymmetry": 0.19, "isotope": "61Ni", "quadrupole_coupling_size_MHz": 14.2, "highest_NQR_line_MHz": 7.15}, "Co": {"Vzz_1e21_V_per_m2": 2.2, "asymmetry": 0.43, "Vzz_axis": "towards a neighbouring Ni", "isotope": "59Co", "quadrupole_coupling_size_MHz": 22.4, "highest_NQR_line_MHz": 4.7}}}, "ground_state": {"method": "r²SCAN", "program": "our DFT code", "energy_above_hull_meV_per_atom": 82, "magnetic_order": "antiferromagnetic"}, "notes_on_the_results": {"notes": ["By Löwdin's projections, Co's d orbitals hold 7.85 electrons, and dxy + dx²−y² − (dxz + dyz)/2 − dz² is +0.18, with z along the axis of Vzz. These counts move charge from anions to cations, so they compare only between sites with like neighbours, and to about 0.03 electron. A positive imbalance makes Vzz more positive, but uneven p orbitals, which aren't counted, often outweigh it.", "At La and Ni, a coarser mesh of k-points may change the gradient by up to a quarter, or by 0.04 × 10²¹ V/m² where it is small.", "The gradients are those of the magnetic state, whose order, uneven filling of the orbitals or slight distortion can give a site a gradient or an asymmetry that the structure's symmetry forbids. Where it makes a site's atoms differ, the largest is given. Vzz runs from −3.63 to −2.71 at Ni. An NQR line leaves out the hyperfine field of that order, which would split it.", "The remaining notes are on the crystal's structure and ground state.", "In its magnetic order, a distortion strains the crystal by up to 1.4% and shifts atoms by up to 0.01 Å, which is averaged out in the structure that is given."]}, "run_times": {"this_property": ["Our DFT code, r²SCAN single point with electric field gradients, 2 runs (12 atoms, spin-polarised): 60 s (500 k-points) and 2.1 min (1,029 k-points) on 16 vCPUs (AMD EPYC).", "Our DFT code, r²SCAN single point (12 atoms, 512 k-points, spin-polarised): 83 s on 16 vCPUs (AMD EPYC).", "Together these used 71 vCPU-minutes."]}}